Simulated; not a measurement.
{"formula": "Sc3Pd12Sb", "space_group": "P4/mmm", "property": "optical response and colour of a metal", "method": {"name": "r²SCAN", "program": "dft", "known_error": "In our tests on 21 metals, its reflectance near 633 nm missed the measured one by 4 percentage points in the median, but by 19 to 28 in copper, TiN and AuAl₂, and in an earlier test by 38 in VN."}, "notes": ["The spectrum is that of independent particles, without local fields or spin–orbit coupling. The free electrons' damping isn't calculated, but taken as 0.1 eV. The transitions between bands are smeared by 0.1 eV, and their lifetimes, which would smooth peaks and dips, are left out.", "A reflectance is a flat surface's at normal incidence, and the colour is that of its mirror reflection in daylight. They and ε are means over polarisations. The film is free-standing and has that mean ε, and the sunlight is AM1.5G. The sphere is far smaller than the wavelength, and a value for a range is a mean over photon energy. The dip is the lowest clear local minimum from 390 to 750 nm, and its place is only rough.", "The lowest plasmon is taken as the first energy at which ε₁ rises through zero with an ε₂ under 2, or under 5 if that zero is sharp. The strongest peak of energy loss can lie far higher. Over 8 eV ε₁ often grazes zero, so the plasmon can be many eV wide, and another zero could have counted. Its energy hasn't been tested against measurement."], "structure": {"cell": {"a": 3.989, "c": 15.896}, "sites": [["Sc", "1a", 0, 0, 0], ["Sc", "2g", 0, 0, 0.2459], ["Pd", "1c", 0.5, 0.5, 0], ["Pd", "1d", 0.5, 0.5, 0.5], ["Pd", "2h", 0.5, 0.5, 0.2509], ["Pd", "4i", 0, 0.5, 0.1247], ["Pd", "4i", 0, 0.5, 0.3744], ["Sb", "1b", 0, 0, 0.5]], "relaxed_in": "r²SCAN", "starting_structure": "a calculated one from the Alexandria database"}, "values": {"unscreened_plasma_energy_of_free_electrons_eV": 3.18, "least_unscreened_plasma_energy_over_polarisations_eV": 2.68, "polarisation_of_plasmon_and_onset": "across c", "lowest_plasmon_eV": 9.34, "interband_onset_eV": null, "reflectance_percent": {"450 nm": 64, "550 nm": 57, "633 nm": 52, "650 nm": 52}, "permittivity_at_633_nm": {"ε1": 12, "ε2": 25}, "dip_in_reflectance": {"wavelength_nm": 690, "reflectance_percent": 51}, "interband_ε2": {"0.5 eV": 45, "0.75 eV": 37, "1 eV": 29, "1.25 eV": 25, "1.5 eV": 23, "2 eV": 25, "3 eV": 14, "5 eV": 7.4}, "colour_CIELAB": {"L*": 80, "a*": -2, "b*": -6, "C*": 6}, "sunlight_absorbed_by_an_opaque_piece_percent": 43, "daylight_through_a_10_nm_film_percent": 14, "width_of_hyperbolic_range_eV": 0.0, "absorption_of_a_small_sphere_in_water_um2_per_um3": {"400 to 700 nm": 10, "700 to 1350 nm": 4.6}, "mean_interband_ε2_from_800_to_2500_nm": 31}, "ground_state": {"method": "r²SCAN", "program": "dft", "energy_above_hull_meV_per_atom": 3, "magnetic_order": "none"}, "notes_on_the_results": {"notes": ["The free electrons' plasma energy is 3.18 eV (3.4 across c and 2.7 along c). The plasmon is given for light polarised across c, where the crystal conducts best. That polarisation's ε₁ first rises through zero at 0.79 eV, but with an ε₂ of 27 that is too damped to count as a plasmon. The lowest zero that is sharp, or has little loss, is the plasmon at 9.34 eV.", "Up to 8 eV, the mean ε₂ of the transitions between bands has local peaks of 34 at 2.4 eV and 14 at 4.0 eV. For light polarised across c, the ε₂ of the transitions between bands is already over 1 at 0.3 eV, the lowest energy that is looked at, so no onset is given. A clear window, in which it stays under 1 just above the plasmon, is looked for only where the plasmon lies under 5 eV.", "At 633 nm, depending on the polarisation, it reflects 53% across c and 50% along c, a contrast of 4 points by the unrounded values.", "The absorption of a small sphere of it in water has no strong, clear peak between 0.5 and 5 eV, but rises to 73 μm² per μm³ by 5 eV. The sphere's plasmon needs ε₁ near −3.5 and a small ε₂.", "From 0.43 eV to 0.78 eV, ε₁ is negative for one polarisation and positive for another, and that is the widest of several such stretches. But to count as hyperbolic it has to be larger in size than ε₂ in both, and no such range is 0.05 eV wide. Within that stretch it comes nearest at 0.56 eV, where ε is −15 + 39i across c and 11 + 66i along c."]}, "run_times": {"this_property": ["r²SCAN single point with independent-particle optics (16 atoms, 256 k-points, 128-point k-mesh for the optics, 285 bands, k·p interpolation between the k-points): 6.2 min on 4 vCPUs (Intel Xeon)."]}}